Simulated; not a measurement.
{"formula": "Y5Mg4Zr", "space_group": "P4/mmm", "property": "a calculation that gave no result", "of": {"calculation": "magnetocrystalline anisotropy", "settings": {"functional": "r2SCAN", "self-consistent": false}}, "method": {"name": "magnetocrystalline anisotropy, for the crystal as relaxed in r²SCAN", "program": "dft"}, "notes": ["The remaining notes are on the crystal's structure and ground state.", "r²SCAN can give a metal moments that are too large, or that the real one lacks, and can choose the wrong order."], "structure": {"cell": {"a": 3.672, "c": 20.656}, "sites": [["Y", "1a", 0, 0, 0], ["Y", "2g", 0, 0, 0.1941], ["Y", "2g", 0, 0, 0.3964], ["Mg", "2h", 0.5, 0.5, 0.0973], ["Mg", "2h", 0.5, 0.5, 0.2934], ["Zr", "1d", 0.5, 0.5, 0.5]], "relaxed_in": "r²SCAN", "starting_structure": "a calculated one from the Alexandria database"}, "ground_state": {"method": "r²SCAN", "program": "dft", "energy_above_hull_meV_per_atom": 40, "magnetic_order": "ferrimagnetic"}, "notes_on_the_results": {"notes": ["The anisotropy is not settled, since the spins' response to spin–orbit coupling could not be solved."]}, "run_times": {"this_calculation": ["r²SCAN single point with force-theorem magnetic anisotropy, stopped by an error (20 atoms, 81 k-points, spin-polarised): 2.5 min on 16 vCPUs (AMD EPYC)."]}}